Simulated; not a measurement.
{"material": "amorphous Zr₀.₇Tb₀.₃O₁.₁₃N₀.₄₈ on GaN", "family": "amorphous insulators on GaN and silicon carbide", "design": {"channel": "GaN", "host": "Zr", "guest": "Tb", "share": 0.3, "nitrogen": 0.3}, "what": "one periodic stack of amorphous Zr₀.₇Tb₀.₃O₁.₁₃N₀.₄₈ and GaN(0001), with two interfaces", "formula": "Ga120Tb12Zr28H18N142O50", "method": "Quenched from the melt with the learned potential PET-MAD, and partly relaxed in r²SCAN (our DFT code) with the channel's inner planes held. The barriers use this stack's line-up, HSE06 edges for the channel, and dielectric-dependent PBE0 edges for the vibrating glass. The channel is two mirrored halves, whose backs are capped with hydrogen and face each other across a gap.", "check_against_measurements": {"summary": "Barriers for holes were compared with 18 photoemission values from three groups, mostly of simple oxides on GaN. A change of insulator within one group's values was 0.63 eV off, against 1.03 eV for predicting no change, but among the metal oxides alone it was hardly better than predicting no change. Barriers for electrons failed the same check (1.6 eV off, no better than no change), and oxynitrides, the interface's own dipole and the other properties are unchecked.", "properties": {"barrier for holes": {"bar": "missed, with an error in a change of 0.63 eV, where 0.5 was allowed and predicting no change gives 1.03", "least_change_taken_as_resolved": "0.65 eV"}}, "failed": {"barrier for electrons": "an error in a change of 1.63 eV, against a bar of 0.50 and 1.60 for predicting no change"}}, "known_limit": "Against 12 measured cases on GaN and SiC, ten of this method's conduction edges were within about 0.8 eV, as often high as low. MgO's was about 3 eV too low, and that of an oxide of Al and Ti 1.5 eV too high. So a change in the barrier for electrons between insulators was no better than predicting none. Where our DFT code holds a lanthanide's 4f shell in the core, it uses pslibrary's PAW files with an added f projector. That projector was set by agreement with VASP, so a repeat in VASP isn't wholly independent.", "caveats": ["The learned potential treated Tb as Y. DFT has Tb with its 4f shell in the core, so the edges leave out any 4f levels.", "By our own rule, a cell is partly crystallised if its cations' strongest Bragg peak is over half a perfect crystal's. Glassy ones have 0.15 to 0.4 of it, and some lie between.", "The hybrid's gaps of these glasses can miss those of real films by about 2 eV either way. Silica's is 9.9 eV against a measured 8.9 (Afanas'ev and Stesmans, 2000), and MgO's barriers on GaN are 2.3 eV for holes and 0.1 for electrons, against a measured 1.2 and 2.8 (Supardan and colleagues, 2019)."], "against_photoemission": "This very pair wasn't compared. In the check's ZrO₂ on GaN, the insulator's conduction edge over the channel's valence edge is 0.32 eV below one group's measured value, and the barrier for holes is 0.75 eV above one group's measured value. Nitrogen moves the valence edge, and this design may miss by another amount.", "quench_ps": 13.8, "partly_crystallised": false, "strongest_bragg_peak_of_the_cations": 0.386, "barriers_ev": {"electrons": 1.293, "holes": -0.418}, "r2scan_gap_at_one_k_point_ev": 1.61, "largest_force_left_ev_angstrom": 0.081, "structure_from_learned_potential": {"lattice_angstrom": [[9.567, 5.524, 0.0], [-9.567, 5.524, 0.0], [0.0, 0.0, 45.304]], "sites_fractional": [["Ga", 0.9985, 0.4979, 0.621], ["Ga", 0.1666, 0.8312, 0.6184], ["Ga", 0.9965, 0.9974, 0.6201], ["Ga", 0.1621, 0.3319, 0.6206], ["Ga", 0.3259, 0.6569, 0.6203], ["Ga", 0.3286, 0.1645, 0.6188], ["Ga", 0.4979, 0.4987, 0.618], ["Ga", 0.6628, 0.8296, 0.6204], ["Ga", 0.4981, 0.9937, 0.6182], ["Ga", 0.6645, 0.3321, 0.6159], ["Ga", 0.8314, 0.6662, 0.6179], ["Ga", 0.8304, 0.163, 0.6204], ["N", 0.1625, 0.6633, 0.605], ["N", 0.3342, 0.9998, 0.6051], ["N", 0.1615, 0.164, 0.6056], ["N", 0.3286, 0.4948, 0.6047], ["N", 0.4956, 0.826, 0.6058], ["N", 0.496, 0.33, 0.6043], ["N", 0.6655, 0.6666, 0.6051], ["N", 0.8297, 0.996, 0.6059], ["N", 0.6647, 0.1622, 0.6054], ["N", 0.8331, 0.5004, 0.6049], ["N", 0.9994, 0.8331, 0.6058], ["N", 0.995, 0.3299, 0.6058], ["Ga", 0.1661, 0.6658, 0.5622], ["Ga", 0.3336, 0.0003, 0.5618], ["Ga", 0.1658, 0.1667, 0.5623], ["Ga", 0.3321, 0.4993, 0.562], ["Ga", 0.4993, 0.8316, 0.5623], ["Ga", 0.499, 0.3329, 0.5614], ["Ga", 0.6664, 0.6669, 0.5618], ["Ga", 0.833, 0.9995, 0.5624], ["Ga", 0.667, 0.1656, 0.5618], ["Ga", 0.8346, 0.5007, 0.5617], ["Ga", 0.0003, 0.8338, 0.562], ["Ga", 0.9996, 0.3331, 0.5626], ["N", 0.0, 0.5, 0.5479], ["N", 0.1667, 0.8333, 0.5479], ["N", 0.0, 0.0, 0.5479], ["N", 0.1667, 0.3333, 0.5479], ["N", 0.3333, 0.6667, 0.5479], ["N", 0.3333, 0.1667, 0.5479], ["N", 0.5, 0.5, 0.5479], ["N", 0.6667, 0.8333, 0.5479], ["N", 0.5, 0.0, 0.5479], ["N", 0.6667, 0.3333, 0.5479], ["N", 0.8333, 0.6667, 0.5479], ["N", 0.8333, 0.1667, 0.5479], ["Ga", 0.0, 0.5, 0.5047], ["Ga", 0.1667, 0.8333, 0.5047], ["Ga", 0.0, 0.0, 0.5047], ["Ga", 0.1667, 0.3333, 0.5047], ["Ga", 0.3333, 0.6667, 0.5047], ["Ga", 0.3333, 0.1667, 0.5047], ["Ga", 0.5, 0.5, 0.5047], ["Ga", 0.6667, 0.8333, 0.5047], ["Ga", 0.5, 0.0, 0.5047], ["Ga", 0.6667, 0.3333, 0.5047], ["Ga", 0.8333, 0.6667, 0.5047], ["Ga", 0.8333, 0.1667, 0.5047], ["N", 0.1667, 0.6667, 0.4905], ["N", 0.3333, 1.0, 0.4905], ["N", 0.1667, 0.1667, 0.4905], ["N", 0.3333, 0.5, 0.4905], ["N", 0.5, 0.8333, 0.4905], ["N", 0.5, 0.3333, 0.4905], ["N", 0.6667, 0.6667, 0.4905], ["N", 0.8333, 1.0, 0.4905], ["N", 0.6667, 0.1667, 0.4905], ["N", 0.8333, 0.5, 0.4905], ["N", 0.0, 0.8333, 0.4905], ["N", 1.0, 0.3333, 0.4905], ["Ga", 0.1667, 0.6667, 0.4473], ["Ga", 0.3333, 1.0, 0.4473], ["Ga", 0.1667, 0.1667, 0.4473], ["Ga", 0.3333, 0.5, 0.4473], ["Ga", 0.5, 0.8333, 0.4473], ["Ga", 0.5, 0.3333, 0.4473], ["Ga", 0.6667, 0.6667, 0.4473], ["Ga", 0.8333, 1.0, 0.4473], ["Ga", 0.6667, 0.1667, 0.4473], ["Ga", 0.8333, 0.5, 0.4473], ["Ga", 0.0, 0.8333, 0.4473], ["Ga", 1.0, 0.3333, 0.4473], ["N", 0.0, 0.5, 0.4332], ["N", 0.1667, 0.8333, 0.4332], ["N", 0.0, 0.0, 0.4332], ["N", 0.1667, 0.3333, 0.4332], ["N", 0.3333, 0.6667, 0.4332], ["N", 0.3333, 0.1667, 0.4332], ["N", 0.5, 0.5, 0.4332], ["N", 0.6667, 0.8333, 0.4332], ["N", 0.5, 0.0, 0.4332], ["N", 0.6667, 0.3333, 0.4332], ["N", 0.8333, 0.6667, 0.4332], ["N", 0.8333, 0.1667, 0.4332], ["Ga", 0.0, 0.5, 0.39], ["Ga", 0.1667, 0.8333, 0.39], ["Ga", 0.0, 0.0, 0.39], ["Ga", 0.1667, 0.3333, 0.39], ["Ga", 0.3333, 0.6667, 0.39], ["Ga", 0.3333, 0.1667, 0.39], ["Ga", 0.5, 0.5, 0.39], ["Ga", 0.6667, 0.8333, 0.39], ["Ga", 0.5, 0.0, 0.39], ["Ga", 0.6667, 0.3333, 0.39], ["Ga", 0.8333, 0.6667, 0.39], ["Ga", 0.8333, 0.1667, 0.39], ["N", 0.1667, 0.6667, 0.3759], ["N", 0.3333, 1.0, 0.3759], ["N", 0.1667, 0.1667, 0.3759], ["N", 0.3333, 0.5, 0.3759], ["N", 0.5, 0.8333, 0.3759], ["N", 0.5, 0.3333, 0.3759], ["N", 0.6667, 0.6667, 0.3759], ["N", 0.8333, 1.0, 0.3759], ["N", 0.6667, 0.1667, 0.3759], ["N", 0.8333, 0.5, 0.3759], ["N", 0.0, 0.8333, 0.3759], ["N", 1.0, 0.3333, 0.3759], ["H", 0.3333, 1.0, 0.3534], ["H", 0.1667, 0.1667, 0.3534], ["H", 0.3333, 0.5, 0.3534], ["H", 0.5, 0.8333, 0.3534], ["H", 0.6667, 0.6667, 0.3534], ["H", 0.6667, 0.1667, 0.3534], ["H", 0.8333, 0.5, 0.3534], ["H", 0.0, 0.8333, 0.3534], ["H", 1.0, 0.3333, 0.3534], ["Ga", 0.9978, 0.5015, 0.996], ["Ga", 0.1689, 0.8367, 0.008], ["Ga", 0.0069, 0.0063, 0.0017], ["Ga", 0.1692, 0.3347, 0.9978], ["Ga", 0.3332, 0.6711, 0.0005], ["Ga", 0.3313, 0.1686, 0.0015], ["Ga", 0.5017, 0.5101, 0.9982], ["Ga", 0.6712, 0.8423, 0.0004], ["Ga", 0.5056, 0.0064, 0.9983], ["Ga", 0.6711, 0.3466, 0.9945], ["Ga", 0.834, 0.6723, 0.0015], ["Ga", 0.8385, 0.174, 0.0091], ["N", 0.1639, 0.6665, 0.0141], ["N", 0.3387, 0.0031, 0.0148], ["N", 0.1693, 0.1728, 0.0155], ["N", 0.3337, 0.5033, 0.0134], ["N", 0.5009, 0.8396, 0.0138], ["N", 0.5024, 0.3401, 0.0121], ["N", 0.667, 0.6738, 0.0146], ["N", 0.8391, 0.0057, 0.0155], ["N", 0.6702, 0.1772, 0.0129], ["N", 0.8343, 0.5036, 0.013], ["N", 0.002, 0.8371, 0.0155], ["N", 0.0062, 0.3406, 0.0144], ["Ga", 0.166, 0.6643, 0.0578], ["Ga", 0.3357, 0.0019, 0.0583], ["Ga", 0.1673, 0.1683, 0.0579], ["Ga", 0.3339, 0.4998, 0.0567], ["Ga", 0.4999, 0.8341, 0.057], ["Ga", 0.5016, 0.3355, 0.0562], ["Ga", 0.6658, 0.6668, 0.0574], ["Ga", 0.8337, 0.9988, 0.0588], ["Ga", 0.6649, 0.1686, 0.0575], ["Ga", 0.8333, 0.4992, 0.0563], ["Ga", 0.9987, 0.8333, 0.0588], ["Ga", 0.0039, 0.3369, 0.0579], ["N", 0.0, 0.5, 0.0715], ["N", 0.1667, 0.8333, 0.0715], ["N", 0.0, 0.0, 0.0715], ["N", 0.1667, 0.3333, 0.0715], ["N", 0.3333, 0.6667, 0.0715], ["N", 0.3333, 0.1667, 0.0715], ["N", 0.5, 0.5, 0.0715], ["N", 0.6667, 0.8333, 0.0715], ["N", 0.5, 0.0, 0.0715], ["N", 0.6667, 0.3333, 0.0715], ["N", 0.8333, 0.6667, 0.0715], ["N", 0.8333, 0.1667, 0.0715], ["Ga", 0.0, 0.5, 0.1147], ["Ga", 0.1667, 0.8333, 0.1147], ["Ga", 0.0, 0.0, 0.1147], ["Ga", 0.1667, 0.3333, 0.1147], ["Ga", 0.3333, 0.6667, 0.1147], ["Ga", 0.3333, 0.1667, 0.1147], ["Ga", 0.5, 0.5, 0.1147], ["Ga", 0.6667, 0.8333, 0.1147], ["Ga", 0.5, 0.0, 0.1147], ["Ga", 0.6667, 0.3333, 0.1147], ["Ga", 0.8333, 0.6667, 0.1147], ["Ga", 0.8333, 0.1667, 0.1147], ["N", 0.1667, 0.6667, 0.1288], ["N", 0.3333, 1.0, 0.1288], ["N", 0.1667, 0.1667, 0.1288], ["N", 0.3333, 0.5, 0.1288], ["N", 0.5, 0.8333, 0.1288], ["N", 0.5, 0.3333, 0.1288], ["N", 0.6667, 0.6667, 0.1288], ["N", 0.8333, 1.0, 0.1288], ["N", 0.6667, 0.1667, 0.1288], ["N", 0.8333, 0.5, 0.1288], ["N", 0.0, 0.8333, 0.1288], ["N", 1.0, 0.3333, 0.1288], ["Ga", 0.1667, 0.6667, 0.172], ["Ga", 0.3333, 1.0, 0.172], ["Ga", 0.1667, 0.1667, 0.172], ["Ga", 0.3333, 0.5, 0.172], ["Ga", 0.5, 0.8333, 0.172], ["Ga", 0.5, 0.3333, 0.172], ["Ga", 0.6667, 0.6667, 0.172], ["Ga", 0.8333, 1.0, 0.172], ["Ga", 0.6667, 0.1667, 0.172], ["Ga", 0.8333, 0.5, 0.172], ["Ga", 0.0, 0.8333, 0.172], ["Ga", 1.0, 0.3333, 0.172], ["N", 0.0, 0.5, 0.1861], ["N", 0.1667, 0.8333, 0.1861], ["N", 0.0, 0.0, 0.1861], ["N", 0.1667, 0.3333, 0.1861], ["N", 0.3333, 0.6667, 0.1861], ["N", 0.3333, 0.1667, 0.1861], ["N", 0.5, 0.5, 0.1861], ["N", 0.6667, 0.8333, 0.1861], ["N", 0.5, 0.0, 0.1861], ["N", 0.6667, 0.3333, 0.1861], ["N", 0.8333, 0.6667, 0.1861], ["N", 0.8333, 0.1667, 0.1861], ["Ga", 0.0, 0.5, 0.2293], ["Ga", 0.1667, 0.8333, 0.2293], ["Ga", 0.0, 0.0, 0.2293], ["Ga", 0.1667, 0.3333, 0.2293], ["Ga", 0.3333, 0.6667, 0.2293], ["Ga", 0.3333, 0.1667, 0.2293], ["Ga", 0.5, 0.5, 0.2293], ["Ga", 0.6667, 0.8333, 0.2293], ["Ga", 0.5, 0.0, 0.2293], ["Ga", 0.6667, 0.3333, 0.2293], ["Ga", 0.8333, 0.6667, 0.2293], ["Ga", 0.8333, 0.1667, 0.2293], ["N", 0.1667, 0.6667, 0.2434], ["N", 0.3333, 1.0, 0.2434], ["N", 0.1667, 0.1667, 0.2434], ["N", 0.3333, 0.5, 0.2434], ["N", 0.5, 0.8333, 0.2434], ["N", 0.5, 0.3333, 0.2434], ["N", 0.6667, 0.6667, 0.2434], ["N", 0.8333, 1.0, 0.2434], ["N", 0.6667, 0.1667, 0.2434], ["N", 0.8333, 0.5, 0.2434], ["N", 0.0, 0.8333, 0.2434], ["N", 1.0, 0.3333, 0.2434], ["H", 0.3333, 1.0, 0.266], ["H", 0.1667, 0.1667, 0.266], ["H", 0.3333, 0.5, 0.266], ["H", 0.5, 0.8333, 0.266], ["H", 0.6667, 0.6667, 0.266], ["H", 0.6667, 0.1667, 0.266], ["H", 0.8333, 0.5, 0.266], ["H", 0.0, 0.8333, 0.266], ["H", 1.0, 0.3333, 0.266], ["O", 0.433, 0.0932, 0.8396], ["O", 0.4558, 0.0966, 0.8975], ["Zr", 0.5445, 0.7716, 0.809], ["Zr", 0.3405, 0.8673, 0.7494], ["Tb", 0.1043, 0.2354, 0.7552], ["N", 0.0035, 0.4825, 0.9556], ["O", 0.6644, 0.7135, 0.844], ["Zr", 0.6789, 0.5542, 0.9333], ["Zr", 0.3975, 0.2103, 0.7453], ["O", 0.5601, 0.6243, 0.7842], ["O", 0.1913, 0.8552, 0.6591], ["O", 0.1179, 0.9613, 0.9015], ["Tb", 0.2606, 0.0986, 0.8681], ["Tb", 0.8832, 0.45, 0.9147], ["O", 0.4792, 0.8361, 0.7145], ["Zr", 0.3834, 0.4148, 0.89], ["N", 0.0734, 0.4604, 0.8945], ["Zr", 0.2384, 0.6016, 0.8662], ["O", 0.3232, 0.1666, 0.6602], ["Tb", 0.7479, 0.0802, 0.9332], ["N", 0.2813, 0.7982, 0.8742], ["O", 0.959, 0.4897, 0.7783], ["O", 0.5247, 0.5562, 0.9571], ["O", 0.4941, 0.4949, 0.6581], ["O", 0.0273, 0.9964, 0.7683], ["Zr", 0.4714, 0.967, 0.8683], ["O", 0.8274, 0.6906, 0.9617], ["O", 0.7354, 0.9089, 0.7884], ["N", 0.3585, 0.5772, 0.9009], ["N", 0.6188, 0.429, 0.8079], ["O", 0.4197, 0.3823, 0.8485], ["Zr", 0.6543, 0.5268, 0.848], ["N", 0.5929, 0.2879, 0.7579], ["O", 0.3252, 0.6717, 0.9599], ["N", 0.2926, 0.64, 0.6614], ["N", 0.1192, 0.9351, 0.8354], ["Tb", 0.514, 0.7408, 0.9327], ["O", 0.9056, 0.1778, 0.773], ["O", 0.503, 0.9816, 0.6608], ["Tb", 0.1914, 0.6038, 0.7926], ["O", 0.4449, 0.4212, 0.7534], ["O", 0.6688, 0.3356, 0.6571], ["N", 0.8227, 0.492, 0.7248], ["O", 0.3541, 0.2532, 0.9151], ["O", 0.699, 0.7471, 0.9084], ["O", 0.6684, 0.8313, 0.6623], ["Zr", 0.345, 0.362, 0.6827], ["O", 0.8255, 0.6635, 0.6602], ["Zr", 0.8221, 0.4939, 0.6794], ["Zr", 0.4758, 0.179, 0.9369], ["O", 0.3816, 0.0429, 0.7757], ["N", 0.6083, 0.9347, 0.8402], ["Zr", 0.8296, 0.8649, 0.7557], ["N", 0.1681, 0.3221, 0.956], ["O", 0.4719, 0.3128, 0.7063], ["N", 0.1591, 0.7894, 0.7736], ["O", 0.5957, 0.4686, 0.8922], ["O", 0.7995, 0.2348, 0.8985], ["O", 0.1738, 0.255, 0.8837], ["O", 0.2774, 0.2001, 0.785], ["Tb", 0.1478, 0.9777, 0.6902], ["O", 0.6855, 0.8914, 0.9616], ["O", 0.8487, 0.6949, 0.7697], ["Zr", 0.1372, 0.4954, 0.6904], ["O", 0.8387, 0.5354, 0.8522], ["N", 0.9646, 0.3033, 0.8351], ["Zr", 0.9977, 0.6702, 0.7423], ["Tb", 0.5137, 0.1701, 0.6828], ["Zr", 0.1426, 0.1565, 0.9315], ["Tb", 0.0514, 0.7525, 0.8654], ["Zr", 0.6611, 0.5067, 0.7604], ["O", 0.5968, 0.9273, 0.901], ["N", 0.6589, 0.6839, 0.7272], ["Zr", 0.5431, 0.2133, 0.8032], ["O", 0.3429, 0.0185, 0.7163], ["N", 0.6582, 0.3662, 0.9514], ["Tb", 0.9187, 0.8555, 0.9264], ["O", 0.8205, 0.1318, 0.6619], ["O", 0.3177, 0.4935, 0.7118], ["Zr", 0.6627, 0.9824, 0.6927], ["O", 0.3076, 0.1284, 0.9621], ["O", 0.169, 0.1711, 0.7128], ["N", 0.9238, 0.0705, 0.9124], ["N", 0.8254, 0.9722, 0.7141], ["Zr", 0.82, 0.1097, 0.8136], ["O", 0.0047, 0.308, 0.7173], ["O", 0.0257, 0.0028, 0.9622], ["Zr", 0.7831, 0.782, 0.6902], ["Zr", 0.9752, 0.2398, 0.8785], ["Zr", 0.7229, 0.8874, 0.8716], ["Zr", 0.8883, 0.4258, 0.8211], ["Zr", 0.99, 0.1614, 0.686], ["O", 0.5321, 0.0484, 0.9583], ["Zr", 0.1774, 0.4957, 0.9363], ["O", 0.0911, 0.6033, 0.8348], ["O", 0.965, 0.8096, 0.7156], ["O", 0.3527, 0.6032, 0.8281], ["Zr", 0.3227, 0.8057, 0.6818], ["O", 0.8859, 0.043, 0.8516], ["O", 0.8894, 0.6511, 0.9071], ["Tb", 0.8056, 0.289, 0.7487], ["O", 0.6675, 0.1469, 0.7119], ["N", 0.4151, 0.7583, 0.7731], ["N", 0.1803, 0.6914, 0.7173], ["N", 0.7256, 0.225, 0.8049], ["Tb", 0.3789, 0.4213, 0.8022], ["N", 0.9841, 0.4882, 0.663], ["O", 0.2265, 0.4421, 0.7749], ["Zr", 0.4582, 0.6258, 0.742], ["N", 0.1504, 0.3246, 0.663], ["O", 0.9875, 0.9887, 0.6624], ["Zr", 0.168, 0.9691, 0.7935]]}, "structure_after_r2scan": {"lattice_angstrom": [[9.567, 5.524, 0.0], [-9.567, 5.524, 0.0], [0.0, 0.0, 45.304]], "sites_fractional": [["Ga", 0.9993, 0.4962, 0.6209], ["Ga", 0.1669, 0.8301, 0.6184], ["Ga", 0.998, 0.9969, 0.6199], ["Ga", 0.1629, 0.3305, 0.6207], ["Ga", 0.3264, 0.6561, 0.6206], ["Ga", 0.3295, 0.1632, 0.619], ["Ga", 0.4984, 0.4974, 0.6182], ["Ga", 0.6638, 0.8284, 0.6203], ["Ga", 0.4988, 0.9926, 0.6182], ["Ga", 0.6656, 0.3319, 0.6163], ["Ga", 0.8318, 0.6651, 0.618], ["Ga", 0.8313, 0.1615, 0.6204], ["N", 0.1632, 0.6625, 0.6049], ["N", 0.3347, 0.9986, 0.6049], ["N", 0.1632, 0.1633, 0.6053], ["N", 0.3296, 0.4944, 0.6047], ["N", 0.4965, 0.8252, 0.6057], ["N", 0.4971, 0.3292, 0.6043], ["N", 0.6657, 0.6652, 0.605], ["N", 0.8305, 0.9949, 0.6056], ["N", 0.6655, 0.1618, 0.6055], ["N", 0.8339, 0.4996, 0.6047], ["N", 0.9998, 0.8318, 0.6055], ["N", 0.9956, 0.3284, 0.6056], ["Ga", 0.1661, 0.6657, 0.5623], ["Ga", 0.3338, 0.0003, 0.562], ["Ga", 0.1661, 0.1668, 0.5624], ["Ga", 0.3322, 0.4993, 0.5622], ["Ga", 0.4993, 0.8314, 0.5624], ["Ga", 0.499, 0.3328, 0.5617], ["Ga", 0.6665, 0.6669, 0.562], ["Ga", 0.8331, 0.9994, 0.5625], ["Ga", 0.667, 0.1656, 0.562], ["Ga", 0.8347, 0.5007, 0.5619], ["Ga", 0.0003, 0.8337, 0.5622], ["Ga", 0.9997, 0.3329, 0.5627], ["N", 0.0, 0.5, 0.5479], ["N", 0.1667, 0.8333, 0.5479], ["N", 0.0, 0.0, 0.5479], ["N", 0.1667, 0.3333, 0.5479], ["N", 0.3333, 0.6667, 0.5479], ["N", 0.3333, 0.1667, 0.5479], ["N", 0.5, 0.5, 0.5479], ["N", 0.6667, 0.8333, 0.5479], ["N", 0.5, 0.0, 0.5479], ["N", 0.6667, 0.3333, 0.5479], ["N", 0.8333, 0.6667, 0.5479], ["N", 0.8333, 0.1667, 0.5479], ["Ga", 0.0, 0.5, 0.5047], ["Ga", 0.1667, 0.8333, 0.5047], ["Ga", 0.0, 0.0, 0.5047], ["Ga", 0.1667, 0.3333, 0.5047], ["Ga", 0.3333, 0.6667, 0.5047], ["Ga", 0.3333, 0.1667, 0.5047], ["Ga", 0.5, 0.5, 0.5047], ["Ga", 0.6667, 0.8333, 0.5047], ["Ga", 0.5, 0.0, 0.5047], ["Ga", 0.6667, 0.3333, 0.5047], ["Ga", 0.8333, 0.6667, 0.5047], ["Ga", 0.8333, 0.1667, 0.5047], ["N", 0.1667, 0.6667, 0.4905], ["N", 0.3333, 1.0, 0.4905], ["N", 0.1667, 0.1667, 0.4905], ["N", 0.3333, 0.5, 0.4905], ["N", 0.5, 0.8333, 0.4905], ["N", 0.5, 0.3333, 0.4905], ["N", 0.6667, 0.6667, 0.4905], ["N", 0.8333, 1.0, 0.4905], ["N", 0.6667, 0.1667, 0.4905], ["N", 0.8333, 0.5, 0.4905], ["N", 0.0, 0.8333, 0.4905], ["N", 1.0, 0.3333, 0.4905], ["Ga", 0.1667, 0.6667, 0.4473], ["Ga", 0.3333, 1.0, 0.4473], ["Ga", 0.1667, 0.1667, 0.4473], ["Ga", 0.3333, 0.5, 0.4473], ["Ga", 0.5, 0.8333, 0.4473], ["Ga", 0.5, 0.3333, 0.4473], ["Ga", 0.6667, 0.6667, 0.4473], ["Ga", 0.8333, 1.0, 0.4473], ["Ga", 0.6667, 0.1667, 0.4473], ["Ga", 0.8333, 0.5, 0.4473], ["Ga", 0.0, 0.8333, 0.4473], ["Ga", 1.0, 0.3333, 0.4473], ["N", 0.0, 0.5, 0.4332], ["N", 0.1667, 0.8333, 0.4332], ["N", 0.0, 0.0, 0.4332], ["N", 0.1667, 0.3333, 0.4332], ["N", 0.3333, 0.6667, 0.4332], ["N", 0.3333, 0.1667, 0.4332], ["N", 0.5, 0.5, 0.4332], ["N", 0.6667, 0.8333, 0.4332], ["N", 0.5, 0.0, 0.4332], ["N", 0.6667, 0.3333, 0.4332], ["N", 0.8333, 0.6667, 0.4332], ["N", 0.8333, 0.1667, 0.4332], ["Ga", 0.0, 0.5, 0.39], ["Ga", 0.1667, 0.8333, 0.39], ["Ga", 0.0, 0.0, 0.39], ["Ga", 0.1667, 0.3333, 0.39], ["Ga", 0.3333, 0.6667, 0.39], ["Ga", 0.3333, 0.1667, 0.39], ["Ga", 0.5, 0.5, 0.39], ["Ga", 0.6667, 0.8333, 0.39], ["Ga", 0.5, 0.0, 0.39], ["Ga", 0.6667, 0.3333, 0.39], ["Ga", 0.8333, 0.6667, 0.39], ["Ga", 0.8333, 0.1667, 0.39], ["N", 0.1667, 0.6667, 0.3759], ["N", 0.3333, 1.0, 0.3759], ["N", 0.1667, 0.1667, 0.3759], ["N", 0.3333, 0.5, 0.3759], ["N", 0.5, 0.8333, 0.3759], ["N", 0.5, 0.3333, 0.3759], ["N", 0.6667, 0.6667, 0.3759], ["N", 0.8333, 1.0, 0.3759], ["N", 0.6667, 0.1667, 0.3759], ["N", 0.8333, 0.5, 0.3759], ["N", 0.0, 0.8333, 0.3759], ["N", 1.0, 0.3333, 0.3759], ["H", 0.3333, 1.0, 0.3534], ["H", 0.1667, 0.1667, 0.3534], ["H", 0.3333, 0.5, 0.3534], ["H", 0.5, 0.8333, 0.3534], ["H", 0.6667, 0.6667, 0.3534], ["H", 0.6667, 0.1667, 0.3534], ["H", 0.8333, 0.5, 0.3534], ["H", 0.0, 0.8333, 0.3534], ["H", 1.0, 0.3333, 0.3534], ["Ga", 0.9958, 0.4989, 0.9948], ["Ga", 0.169, 0.8364, 0.0072], ["Ga", 0.0071, 0.0053, 0.0015], ["Ga", 0.1699, 0.3337, 0.9973], ["Ga", 0.332, 0.669, 0.0001], ["Ga", 0.3319, 0.1679, 0.0014], ["Ga", 0.5017, 0.5089, 0.998], ["Ga", 0.6719, 0.8413, 0.9998], ["Ga", 0.5051, 0.0043, 0.9982], ["Ga", 0.6705, 0.3451, 0.9941], ["Ga", 0.8342, 0.6711, 0.0015], ["Ga", 0.8386, 0.1733, 0.0086], ["N", 0.1629, 0.6656, 0.0137], ["N", 0.3388, 0.002, 0.0149], ["N", 0.1696, 0.1718, 0.0155], ["N", 0.3341, 0.5026, 0.0135], ["N", 0.5009, 0.8373, 0.0136], ["N", 0.5025, 0.3395, 0.0123], ["N", 0.6674, 0.673, 0.0146], ["N", 0.8394, 0.005, 0.0154], ["N", 0.67, 0.1755, 0.0129], ["N", 0.8339, 0.502, 0.013], ["N", 0.0022, 0.8363, 0.0156], ["N", 0.0066, 0.3399, 0.0142], ["Ga", 0.1657, 0.6642, 0.0573], ["Ga", 0.3355, 0.0016, 0.0581], ["Ga", 0.1673, 0.1684, 0.0576], ["Ga", 0.3339, 0.4997, 0.0564], ["Ga", 0.4999, 0.8338, 0.0566], ["Ga", 0.5016, 0.3356, 0.0559], ["Ga", 0.6657, 0.6668, 0.0571], ["Ga", 0.8337, 0.9988, 0.0584], ["Ga", 0.6649, 0.1686, 0.0571], ["Ga", 0.8332, 0.499, 0.056], ["Ga", 0.9988, 0.8332, 0.0585], ["Ga", 0.0041, 0.337, 0.0574], ["N", 0.0, 0.5, 0.0715], ["N", 0.1667, 0.8333, 0.0715], ["N", 0.0, 0.0, 0.0715], ["N", 0.1667, 0.3333, 0.0715], ["N", 0.3333, 0.6667, 0.0715], ["N", 0.3333, 0.1667, 0.0715], ["N", 0.5, 0.5, 0.0715], ["N", 0.6667, 0.8333, 0.0715], ["N", 0.5, 0.0, 0.0715], ["N", 0.6667, 0.3333, 0.0715], ["N", 0.8333, 0.6667, 0.0715], ["N", 0.8333, 0.1667, 0.0715], ["Ga", 0.0, 0.5, 0.1147], ["Ga", 0.1667, 0.8333, 0.1147], ["Ga", 0.0, 0.0, 0.1147], ["Ga", 0.1667, 0.3333, 0.1147], ["Ga", 0.3333, 0.6667, 0.1147], ["Ga", 0.3333, 0.1667, 0.1147], ["Ga", 0.5, 0.5, 0.1147], ["Ga", 0.6667, 0.8333, 0.1147], ["Ga", 0.5, 0.0, 0.1147], ["Ga", 0.6667, 0.3333, 0.1147], ["Ga", 0.8333, 0.6667, 0.1147], ["Ga", 0.8333, 0.1667, 0.1147], ["N", 0.1667, 0.6667, 0.1288], ["N", 0.3333, 1.0, 0.1288], ["N", 0.1667, 0.1667, 0.1288], ["N", 0.3333, 0.5, 0.1288], ["N", 0.5, 0.8333, 0.1288], ["N", 0.5, 0.3333, 0.1288], ["N", 0.6667, 0.6667, 0.1288], ["N", 0.8333, 1.0, 0.1288], ["N", 0.6667, 0.1667, 0.1288], ["N", 0.8333, 0.5, 0.1288], ["N", 0.0, 0.8333, 0.1288], ["N", 1.0, 0.3333, 0.1288], ["Ga", 0.1667, 0.6667, 0.172], ["Ga", 0.3333, 1.0, 0.172], ["Ga", 0.1667, 0.1667, 0.172], ["Ga", 0.3333, 0.5, 0.172], ["Ga", 0.5, 0.8333, 0.172], ["Ga", 0.5, 0.3333, 0.172], ["Ga", 0.6667, 0.6667, 0.172], ["Ga", 0.8333, 1.0, 0.172], ["Ga", 0.6667, 0.1667, 0.172], ["Ga", 0.8333, 0.5, 0.172], ["Ga", 0.0, 0.8333, 0.172], ["Ga", 1.0, 0.3333, 0.172], ["N", 0.0, 0.5, 0.1861], ["N", 0.1667, 0.8333, 0.1861], ["N", 0.0, 0.0, 0.1861], ["N", 0.1667, 0.3333, 0.1861], ["N", 0.3333, 0.6667, 0.1861], ["N", 0.3333, 0.1667, 0.1861], ["N", 0.5, 0.5, 0.1861], ["N", 0.6667, 0.8333, 0.1861], ["N", 0.5, 0.0, 0.1861], ["N", 0.6667, 0.3333, 0.1861], ["N", 0.8333, 0.6667, 0.1861], ["N", 0.8333, 0.1667, 0.1861], ["Ga", 0.0, 0.5, 0.2293], ["Ga", 0.1667, 0.8333, 0.2293], ["Ga", 0.0, 0.0, 0.2293], ["Ga", 0.1667, 0.3333, 0.2293], ["Ga", 0.3333, 0.6667, 0.2293], ["Ga", 0.3333, 0.1667, 0.2293], ["Ga", 0.5, 0.5, 0.2293], ["Ga", 0.6667, 0.8333, 0.2293], ["Ga", 0.5, 0.0, 0.2293], ["Ga", 0.6667, 0.3333, 0.2293], ["Ga", 0.8333, 0.6667, 0.2293], ["Ga", 0.8333, 0.1667, 0.2293], ["N", 0.1667, 0.6667, 0.2434], ["N", 0.3333, 1.0, 0.2434], ["N", 0.1667, 0.1667, 0.2434], ["N", 0.3333, 0.5, 0.2434], ["N", 0.5, 0.8333, 0.2434], ["N", 0.5, 0.3333, 0.2434], ["N", 0.6667, 0.6667, 0.2434], ["N", 0.8333, 1.0, 0.2434], ["N", 0.6667, 0.1667, 0.2434], ["N", 0.8333, 0.5, 0.2434], ["N", 0.0, 0.8333, 0.2434], ["N", 1.0, 0.3333, 0.2434], ["H", 0.3333, 1.0, 0.266], ["H", 0.1667, 0.1667, 0.266], ["H", 0.3333, 0.5, 0.266], ["H", 0.5, 0.8333, 0.266], ["H", 0.6667, 0.6667, 0.266], ["H", 0.6667, 0.1667, 0.266], ["H", 0.8333, 0.5, 0.266], ["H", 0.0, 0.8333, 0.266], ["H", 1.0, 0.3333, 0.266], ["O", 0.4356, 0.0879, 0.8389], ["O", 0.4583, 0.0936, 0.8971], ["Zr", 0.5459, 0.764, 0.8085], ["Zr", 0.3457, 0.8646, 0.7493], ["Tb", 0.1105, 0.2337, 0.7547], ["N", 0.9934, 0.4733, 0.9545], ["O", 0.6653, 0.7015, 0.8446], ["Zr", 0.6814, 0.5522, 0.9339], ["Zr", 0.3999, 0.2038, 0.7457], ["O", 0.5581, 0.6131, 0.7848], ["O", 0.1917, 0.8521, 0.6588], ["O", 0.1199, 0.9583, 0.9018], ["Tb", 0.2678, 0.0977, 0.8683], ["Tb", 0.8764, 0.444, 0.9106], ["O", 0.4802, 0.8385, 0.7141], ["Zr", 0.3858, 0.4095, 0.8912], ["N", 0.0715, 0.4549, 0.8938], ["Zr", 0.2414, 0.5978, 0.8663], ["O", 0.3263, 0.1643, 0.66], ["Tb", 0.7477, 0.0797, 0.9323], ["N", 0.2854, 0.7948, 0.8739], ["O", 0.9611, 0.4848, 0.7787], ["O", 0.5253, 0.554, 0.9574], ["O", 0.4934, 0.4898, 0.6581], ["O", 0.033, 0.9885, 0.767], ["Zr", 0.4748, 0.9636, 0.8678], ["O", 0.831, 0.6876, 0.9618], ["O", 0.739, 0.8991, 0.7889], ["N", 0.356, 0.5704, 0.901], ["N", 0.6221, 0.4232, 0.8088], ["O", 0.4215, 0.3719, 0.85], ["Zr", 0.6575, 0.5155, 0.8494], ["N", 0.5967, 0.2842, 0.7583], ["O", 0.3188, 0.6651, 0.9597], ["N", 0.294, 0.6373, 0.6615], ["N", 0.1223, 0.93, 0.8357], ["Tb", 0.5106, 0.7382, 0.9322], ["O", 0.9077, 0.1652, 0.7722], ["O", 0.5036, 0.9786, 0.6602], ["Tb", 0.1931, 0.6006, 0.7929], ["O", 0.4445, 0.4116, 0.7542], ["O", 0.6721, 0.3375, 0.6571], ["N", 0.8263, 0.4844, 0.7247], ["O", 0.351, 0.2422, 0.9149], ["O", 0.6948, 0.7397, 0.9086], ["O", 0.6672, 0.825, 0.6619], ["Zr", 0.3446, 0.3552, 0.6827], ["O", 0.8261, 0.6607, 0.6598], ["Zr", 0.8276, 0.494, 0.6797], ["Zr", 0.4745, 0.1734, 0.9368], ["O", 0.3871, 0.0374, 0.7761], ["N", 0.6088, 0.9258, 0.8399], ["Zr", 0.8339, 0.862, 0.7554], ["N", 0.1708, 0.3217, 0.9558], ["O", 0.472, 0.3093, 0.7069], ["N", 0.1626, 0.7853, 0.7732], ["O", 0.5966, 0.4581, 0.8939], ["O", 0.7984, 0.2265, 0.8956], ["O", 0.1765, 0.2541, 0.8842], ["O", 0.2773, 0.1931, 0.785], ["Tb", 0.1429, 0.9687, 0.6911], ["O", 0.689, 0.8898, 0.9611], ["O", 0.8491, 0.6887, 0.7695], ["Zr", 0.1381, 0.4929, 0.6908], ["O", 0.835, 0.5096, 0.8553], ["N", 0.9723, 0.2947, 0.8338], ["Zr", 0.9965, 0.6629, 0.7431], ["Tb", 0.5176, 0.1685, 0.6832], ["Zr", 0.1427, 0.1527, 0.9317], ["Tb", 0.0569, 0.7507, 0.8662], ["Zr", 0.6617, 0.5019, 0.7608], ["O", 0.5987, 0.9236, 0.9004], ["N", 0.6541, 0.6718, 0.7278], ["Zr", 0.5496, 0.208, 0.8032], ["O", 0.3436, 0.0169, 0.7166], ["N", 0.6555, 0.3601, 0.9515], ["Tb", 0.9179, 0.8535, 0.926], ["O", 0.8219, 0.1281, 0.6614], ["O", 0.3158, 0.4841, 0.7118], ["Zr", 0.6632, 0.9774, 0.6924], ["O", 0.3083, 0.1257, 0.9624], ["O", 0.1684, 0.167, 0.712], ["N", 0.928, 0.0712, 0.9129], ["N", 0.8252, 0.9626, 0.7131], ["Zr", 0.8244, 0.1016, 0.8132], ["O", 0.0073, 0.3045, 0.7172], ["O", 0.0287, 0.9994, 0.9624], ["Zr", 0.7733, 0.7683, 0.6909], ["Zr", 0.977, 0.2314, 0.878], ["Zr", 0.7208, 0.8775, 0.8708], ["Zr", 0.8919, 0.4169, 0.8218], ["Zr", 0.9917, 0.1585, 0.6857], ["O", 0.5274, 0.0401, 0.9583], ["Zr", 0.1703, 0.4898, 0.936], ["O", 0.0908, 0.5974, 0.8353], ["O", 0.9585, 0.7953, 0.715], ["O", 0.3528, 0.5959, 0.8281], ["Zr", 0.3227, 0.8026, 0.6818], ["O", 0.8861, 0.0338, 0.8519], ["O", 0.8879, 0.6513, 0.9062], ["Tb", 0.8079, 0.2826, 0.7491], ["O", 0.6726, 0.1436, 0.7115], ["N", 0.4186, 0.753, 0.7729], ["N", 0.181, 0.6857, 0.7166], ["N", 0.7319, 0.2189, 0.8044], ["Tb", 0.3799, 0.4133, 0.8035], ["N", 0.9859, 0.4836, 0.6626], ["O", 0.238, 0.4456, 0.7735], ["Zr", 0.4511, 0.6099, 0.7435], ["N", 0.151, 0.3213, 0.6626], ["O", 0.9947, 0.9914, 0.6614], ["Zr", 0.1726, 0.9643, 0.7937]]}, "definitions": "The barrier for holes is the channel's valence edge less the insulator's, and that for electrons is the insulator's conduction edge less the channel's. By our own rule, the glass's valence edge passes over one filled level for every 20 anions, which in oxides usually puts it 0.2 to 0.7 eV under the highest, and with nitrogen can put it further. Its conduction edge passes over up to as many empty levels that are spread over fewer than ten atoms.", "run_times": ["r²SCAN and HSE06 on the channel's crystal in our DFT code (4 atoms): 11 s on 16 vCPUs (Intel Xeon).", "melt, quench and vibrations of the glass with PET-MAD, 6 runs (104 atoms): 950 to 2,452 s each on 4 vCPUs (AMD EPYC, Intel Xeon).", "r²SCAN relaxation of the glass in our DFT code, 6 runs (104 atoms): 318 to 1,176 s each on 16 vCPUs (Intel Xeon).", "levels of the glass in our DFT code, once with HSE06 and twice with dielectric-dependent PBE0, 6 runs (104 atoms): 382 to 788 s each on 16 vCPUs (Intel Xeon).", "melt and quench of the insulator on the channel with PET-MAD, 10 runs (280 atoms): 781 to 2,419 s each on 16 vCPUs (AMD EPYC, Intel Xeon).", "r²SCAN relaxation of the stack in our DFT code, 10 runs (370 atoms): 454 to 1,360 s each on 16 vCPUs (Intel Xeon)."]}